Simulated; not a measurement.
{"formula": "C11H7Co2N3O7", "space_group": "P-1", "property": "band gap", "method": {"name": "HSE06, without phonons or spin–orbit coupling", "program": "dft", "known_error": "In our tests on 44 magnetic insulators of 3d metals, HSE06 missed the measured gap, mostly an edge of absorption, by 0.7 eV on average, and was usually too wide."}, "notes": ["Excitations within a partly filled d shell can absorb light far below this gap.", "Coordinates of k are in the reciprocal axes of the conventional cell.", "The remaining notes are on the crystal's structure and ground state.", "r²SCAN+rVV10 can choose the wrong magnetic order, or give one to a crystal that really has none."], "caution": "The crystal's structure or ground state is in some doubt; see the notes after the results.", "values": {"band_gap_eV": 3.77, "gap_type": "direct", "valence_top_at": "zone-boundary point k = (0, 0.5, 0)", "conduction_bottom_at": "zone-boundary point k = (0, 0.5, 0)", "least_direct_gap_eV": 3.77}, "structure": {"cell": {"a": 7.652, "b": 9.275, "c": 9.639, "alpha": 64.76, "beta": 88.07, "gamma": 73.77}, "sites": [["Co", "1a", 0, 0, 0], ["Co", "1f", 0.5, 0, 0.5], ["Co", "2i", 0.223, 0.2815, 0.1583], ["C", "2i", 0.1593, 0.537, 0.8292], ["C", "2i", 0.1789, 0.7512, 0.5665], ["C", "2i", 0.1971, 0.5845, 0.6647], ["C", "2i", 0.2126, 0.969, 0.3067], ["C", "2i", 0.218, 0.7961, 0.4141], ["C", "2i", 0.2365, 0.0024, 0.7444], ["C", "2i", 0.2504, 0.4639, 0.6088], ["C", "2i", 0.264, 0.676, 0.3587], ["C", "2i", 0.2763, 0.5109, 0.4536], ["C", "2i", 0.3125, 0.3864, 0.3884], ["C", "2i", 0.3911, 0.8131, 0.9499], ["O", "2i", -0.0066, 0.7579, 0.1322], ["O", "2i", 0.0538, 0.644, 0.8649], ["O", "2i", 0.1796, 0.0223, 0.1636], ["O", "2i", 0.2457, 0.0633, 0.3619], ["O", "2i", 0.2393, 0.388, 0.9255], ["O", "2i", 0.2457, 0.4399, 0.2496], ["O", "2i", 0.4004, 0.24, 0.475], ["N", "2i", 0.2274, 0.9301, 0.8974], ["N", "2i", 0.3939, 0.9344, 0.7046], ["N", "2i", 0.4947, 0.8128, 0.8372], ["H", "2i", 0.1118, 0.2617, 0.903], ["H", "2i", 0.0923, 0.6542, 0.1574], ["H", "2i", 0.1369, 0.8439, 0.6103], ["H", "2i", 0.13, 0.1052, 0.6625], ["H", "2i", 0.2665, 0.3339, 0.6845], ["H", "2i", 0.2931, 0.7131, 0.2403], ["H", "2i", 0.438, 0.7291, 0.0686]], "relaxed_in": "r²SCAN+rVV10", "starting_structure": "a measured one from the Crystallography Open Database"}, "ground_state": {"method": "r²SCAN+rVV10", "program": "dft", "energy_above_hull_meV_per_atom": 179, "band_gap_eV": 1.61, "magnetic_order": "ferrimagnetic", "kind_of_order_is_decided_in_this_method": false}, "notes_on_the_results": {"notes": ["Both edges belong to the minority spin.", "The remaining notes are on the crystal's structure and ground state.", "The crystal's relaxation moved far from the starting structure.", "The magnetic order is undecided, since the lowest states are too close to rank with confidence."]}, "run_times": {"this_property": ["HSE06 single point with band energies (60 atoms, 12 k-points, bands at 4 k-points, spin-polarised): 99 s on 32 vCPUs (AMD EPYC)."]}}